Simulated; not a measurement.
{"defect": "P in place of In (an antisite)", "place": "6.5 Å into the InP from interface 1, the upper cation-terminated (001) face of InP under HfO₂", "stack": "HfO₂ on In-terminated InP(001)", "series": ["P on the In site of InP in a stack of HfO₂ on In-terminated InP(001), by its depth at interface 1, the upper cation-terminated (001) face of InP under HfO₂"], "model": "The clean cell has 221 atoms and is 11.8 × 11.8 Å in the plane. It repeats 16 Å of InP and 12 Å of amorphous HfO₂, with no vacuum. The cell is a periodic stack of 16 Å of InP(001), at its own r²SCAN lattice in the plane, and 12 Å of amorphous HfO₂, of about 9.7 g/cm³. The channel's two faces have 36 In–O and 2 In–H bonds. Two of the crystal's own bonds beside them have opened. The film has just enough oxygen to close every shell. The learned potentials NEP89 and PET-MAD melted the film and cooled it over about 160 ps, with restraints that kept the faces' chosen bonds, the layers and a small dipole, and kept it from crystallising. It was chosen from several such quenches for a clean gap and a weak field in the channel, in r²SCAN. r²SCAN made and undid 24 defects in it, to let it settle, and relaxed its atoms and its period. A real interface has many local structures, and this is only one model.", "method": "Plane-wave PAW DFT in our DFT code, with waves that fade out about a cutoff of 510 eV and end at 561, the one k-point (¼, ¼, ¼) and 0.01 eV of Gaussian smearing. The meta-GGA r²SCAN and the screened hybrid HSE06 each relaxed all the atoms, at a fixed lattice. The learned potential PET-MAD, which knows no charge, relaxed 46 starts near this site and proposed 16 forms. Rough neutral single points, and then the relaxed states' orbitals, suggested which charges could be stable with the Fermi level between about -0.3 and 1.6 eV on HSE06's scale below. No charge past ±4 was tried, nor past ±2 in a cell that differs from the clean one only by an O atom or an added H. r²SCAN relaxed the likeliest forms, and some that were built by rule, with the charge +2, +1, 0, −1 or −2. In each charge that it held, it also relaxed any new form among the lowest two that another learned potential found from those forms and 32 or more distortions. That search had two rounds, whose starts and forms are counted together, repeats included. The second had more and other distortions, and handed up to twice as many forms to r²SCAN. HSE06 relaxed the lowest of them and further starts, with the charge +2, +1, 0 or −1. Each charge's lowest state was then solved again, in every functional, with a free spin and a search for lower electronic states. A charge counts only if it stays at the defect. Its periodic images are removed by this study's own solution of Komsa and Pasquarello's model, with a Gaussian charge and a fitted dipole between layers of calculated permittivity, lined up at the far atoms. As a check, HSE06 relaxed each state again in a cell of twice the area, without that search. A layer's band edges are calculated apart, in the same functional on a k-mesh, and lined up by the potential at its inner atoms. They are the bulk material's, and lack a thin layer's confinement, though a monolayer's are those of the lone sheet. A crystal's have r²SCAN's shift from spin–orbit coupling, which nothing else has, and a glass's lie in the tails of its bands. No energy has vibrations or temperature.", "known_errors": "Against 10 measured levels of dangling bonds at Si and SiC under SiO₂, HSE06 was 0.58 eV off on average (28% of the gap). That failed our check, as it did no better between like cases than predicting no change. On Si its +1/0 levels were on average 0.31 eV too low (28%), and its 0/−1 levels 0.13 eV too high (12%). On SiC those of a C adatom over a second-layer C, which may not be the measured centre, were 2.01 eV too high (62%). Against 46 measured levels of main-group defects in bulk crystals, placed in the middle of such stacks' channels, HSE06 gave a value for 43, and was 0.13 eV off on average (7% of the gap). That missed our marks, but beat predicting no change between like cases. Against 24 measured levels of transition metals placed likewise, HSE06 was 0.18 eV off on average (13% of the gap). That passed our check. Against 9 measured levels in insulators, which are less surely assigned, HSE06 gave a value for 7, and was 0.54 eV off on average (8% of the insulator's calculated gap), mostly too low. That missed our marks, but beat predicting no change between like cases. Against 36 measured valence offsets at insulators, HSE06 was 0.73 eV off on average (36% of their size), mostly too low. That missed our marks, but beat predicting no change between like cases. HSE06's isotropic hyperfine couplings were a median of 22% from 9 measured ones. That missed our marks, but beat predicting no change between like cases. This stack's HSE06 barrier for holes from InP into amorphous HfO₂, as a mean over its interfaces, is 0.15 eV (8%) under one laboratory's measurement. This stack's HSE06 barrier for electrons from the valence edge of InP into amorphous HfO₂, as a mean over its interfaces, is 0.01 eV (0%) over one laboratory's measurement. A 4×4 k-mesh moved r²SCAN's formation energies of seven defects by up to 0.03 eV (about 1%) in a stack on Si that is 12 Å wide, and a Si vacancy's by 0.18 eV (about 5%) in one of 11 Å. The search for forms had one round unless the method says two, and it can miss a lower one, above all in a glass. After one round, a harder search put some charge over 0.1 eV lower in r²SCAN in 18 of 70 random defects, by 0.55 eV on average (19% of those formation energies) and up to 1.3. After two, a third round did so in 8 of 50 others, by 0.47 eV on average (23% of those formation energies) and up to 1.0. A state with fewer than two unpaired electrons had our DFT code's light search for lower electronic states, and its standard one lowered none of 180 such states. In 139 defects, VASP's r²SCAN levels on the same structures differed by 0.02 eV on average (0.8% of the first layer's HSE06 gap).", "conventions": "Edges, levels and orbitals count from each functional's own valence edge of InP, where that layer comes nearest to the defect. A formation energy has the Fermi level there, and exchanges atoms with black P and tetragonal In. A solid element has its r²SCAN structure, a dense k-mesh, and no spin unless it's Cr, Mn, Fe, Co or Ni. A hybrid's energy for a metal is a doubtful zero, as the program often warned there of an unstable state, and its search lowered Co and Ni by 0.1 to 0.3 eV an atom. Atoms keep their numbers in the clean stack. The near atoms' places count from the defect's centre, with z across the layers. Each is at its periodic image nearest that, so a bond may cross the cell's edge. An IAO charge is an atom's charge in our DFT code's intrinsic atomic orbitals. A distortion includes any shift of whole layers against each other, which so small a cell can exaggerate.", "the_site_in_the_clean_stack_in_HSE06": {"atoms": [{"atom": "In53", "bonds_angstrom": ["P 2.539", "P 2.544", "P 2.545", "P 2.546"], "bond_angles_degrees": [107.9, 108.1, 108.8, 109.0, 109.1, 113.9], "iao_charge": 0.31}]}, "band_edges_eV": {"HSE06": {"InP": {"valence": 0.0, "conduction": 1.32}, "amorphous HfO₂": {"valence": -1.79, "conduction": 3.76}}, "HISS": {"InP": {"valence": 0.0, "conduction": 1.7}, "amorphous HfO₂": {"valence": -2.2, "conduction": 4.16}}, "TASK": {"InP": {"valence": 0.0, "conduction": 1.78}, "amorphous HfO₂": {"valence": -1.38, "conduction": 3.94}}, "r²SCAN": {"InP": {"valence": 0.0, "conduction": 1.0}, "amorphous HfO₂": {"valence": -1.3, "conduction": 3.14}}, "G₀W₀ from HSE06, in the bulk crystal, on HSE06's scale, with no like correction to the defect's levels": {"known_error": "G₀W₀'s edges aren't shown to be better than the hybrids'. It has no vertex terms or vibrations, its gap of Si is 1.41 eV, or 26% over the 1.12 measured at room temperature, and a start from r²SCAN made seven crystals' gaps 6 to 15% narrower.", "InP": {"valence": -0.57, "conduction": 0.9}}}, "lowest held charges as the Fermi level rises through the gap of InP": {"HSE06": ["+2", "+1", "0"], "HISS": ["+2", "+1", "0"], "TASK": ["+2", "+1", "0"], "r²SCAN": ["+2", "+1", "0"]}, "charge_transition_levels": [{"charges": "+2/+1", "eV": {"HSE06": 0.89, "HISS": 1.07, "TASK": 0.88, "r²SCAN": 0.62}, "against InP": {"in the gap": ["HSE06", "HISS", "TASK", "r²SCAN"]}, "in_HSE06": {"both_charges_can_be_the_lowest": true, "mass_weighted_distortion_angstrom_root_u": 3.8, "from the edges of InP, eV": {"over_valence": 0.89, "under_conduction": 0.43}, "from the edges of amorphous HfO₂, eV": {"over_valence": 2.68, "under_conduction": 2.87}, "at the fixed atoms of charge +2": {"vertical_level_eV": 1.24, "relaxation_energy_eV": 0.34}, "at the fixed atoms of charge +1": {"vertical_level_eV": 0.35, "relaxation_energy_eV": 0.54}, "eV in a cell of twice the area": 0.97}}, {"charges": "+1/0", "eV": {"HSE06": 1.04, "HISS": 1.24, "TASK": 1.03, "r²SCAN": 0.82}, "against InP": {"in the gap": ["HSE06", "HISS", "TASK", "r²SCAN"]}, "in_HSE06": {"both_charges_can_be_the_lowest": true, "mass_weighted_distortion_angstrom_root_u": 3.9, "from the edges of InP, eV": {"over_valence": 1.04, "under_conduction": 0.28}, "from the edges of amorphous HfO₂, eV": {"over_valence": 2.83, "under_conduction": 2.72}, "at the fixed atoms of charge +1": {"vertical_level_eV": 1.33, "relaxation_energy_eV": 0.29}, "at the fixed atoms of charge 0": {"vertical_level_eV": 0.74, "relaxation_energy_eV": 0.3}, "eV in a cell of twice the area": 1.11}}], "U = E(q+1) + E(q−1) − 2E(q), in eV, by q": {"+1": {"HSE06": 0.15, "HISS": 0.17, "TASK": 0.15, "r²SCAN": 0.2}, "0": {"r²SCAN": 0.61}}, "charge_states": [{"charge": "+2", "formation_energy_eV": {"HSE06": 0.67, "HISS": 0.69, "r²SCAN": 1.18}, "in_HSE06": {"net_spin_moment_mu_B": 0, "atoms": [{"atom": "P222", "bonds_angstrom": {"P60": 2.238, "P61": 2.24, "P42": 2.252, "P47": 2.256}, "bond_angles_degrees": [108.3, 108.7, 108.9, 109.2, 109.5, 112.2], "iao_charge": 0.47}], "new_bonds_angstrom": {"P42–P222": 2.25, "P47–P222": 2.26, "P60–P222": 2.24, "P61–P222": 2.24}, "largest_move_of_a_host_atom_angstrom": {"within 5 Å": 0.32, "beyond": 0.23}, "localised_orbitals": [{"eV": 1.16, "spin": "both", "filling": 0.0, "share_on_the_near_atoms": 0.66, "largest_shares": {"P47": 0.12, "P42": 0.12, "P222": 0.11, "In50": 0.05}}], "included_correction_for_periodic_images_eV": 0.25, "near_atoms_angstrom": {"P222": [0.13, -0.16, 0.05], "P42": [-1.18, 1.17, -1.21], "P61": [1.44, 1.1, 1.35], "P60": [-1.18, -1.43, 1.34], "P47": [1.45, -1.49, -1.21], "In34": [-2.79, -0.22, -2.8], "In69": [0.01, 2.72, 2.88], "In37": [0.17, 2.81, -2.82], "In50": [-2.83, 2.81, 0.13], "In66": [-2.76, -0.04, 2.94], "In54": [3.07, 2.76, 0.0], "In38": [3.06, -0.13, -2.81], "In52": [-2.84, -3.09, 0.05], "In71": [0.19, -3.03, 2.94], "In39": [0.09, -3.11, -2.89], "In70": [3.04, -0.32, 2.99], "In56": [3.08, -3.11, 0.19]}}, "change of HSE06's formation energy in a cell of twice the area, eV": -0.01, "higher_forms_without_the_electronic_search": {"r²SCAN": [{"eV_higher": 1.06, "net_spin_moment_mu_B": 0, "new_bonds_angstrom": {"P42–P222": 2.24, "P47–P60": 2.25, "P60–P222": 2.16, "P61–P222": 2.24}, "broken_bonds_angstrom": {"In52–P60": 2.93, "P60–In66": 4.12}}]}}, {"charge": "+1", "formation_energy_eV": {"HSE06": 1.56, "HISS": 1.77, "r²SCAN": 1.8}, "in_HSE06": {"net_spin_moment_mu_B": 1, "atoms": [{"atom": "P222", "bonds_angstrom": {"P60": 2.257, "P61": 2.261, "P42": 2.272}, "bond_angles_degrees": [107.1, 108.3, 109.5], "iao_charge": 0.3}, {"atom": "P47", "bonds_angstrom": {"In56": 2.556, "In38": 2.563, "In39": 2.582}, "bond_angles_degrees": [105.9, 107.9, 109.6], "iao_charge": -0.27, "iao_charge_in_the_clean_stack": -0.32}], "new_bonds_angstrom": {"P42–P222": 2.27, "P60–P222": 2.26, "P61–P222": 2.26}, "largest_move_of_a_host_atom_angstrom": {"within 5 Å": 0.29, "beyond": 0.12}, "hirshfeld_spins": {"P47": 0.3, "P222": 0.17, "P42": 0.1, "In56": 0.05}, "hyperfine_couplings_MHz": [{"atom": "P222", "isotope": "P-31", "isotropic": 2181.4, "principal_values": [2131.7, 2158.0, 2254.3]}, {"atom": "P47", "isotope": "P-31", "isotropic": 794.8, "principal_values": [690.4, 695.8, 998.0]}, {"atom": "In50", "isotope": "In-115", "isotropic": 308.4, "principal_values": [292.8, 295.1, 337.3]}, {"atom": "P42", "isotope": "P-31", "isotropic": 235.6, "principal_values": [202.4, 210.1, 294.3]}], "localised_orbitals": [{"eV": 0.44, "spin": "up", "filling": 1.0, "share_on_the_near_atoms": 0.77, "largest_shares": {"P47": 0.25, "P222": 0.17, "P42": 0.1, "P61": 0.05}}, {"eV": 1.29, "spin": "down", "filling": 0.0, "share_on_the_near_atoms": 0.71, "largest_shares": {"P47": 0.2, "P222": 0.13, "P42": 0.09, "P61": 0.06}}], "included_correction_for_periodic_images_eV": 0.06, "near_atoms_angstrom": {"P222": [0.06, -0.09, 0.04], "P42": [-1.3, 1.28, -1.16], "P61": [1.39, 1.15, 1.38], "P60": [-1.22, -1.38, 1.37], "P47": [1.59, -1.68, -1.29], "In34": [-2.78, -0.18, -2.76], "In37": [0.13, 2.8, -2.78], "In69": [-0.01, 2.75, 2.89], "In66": [-2.8, -0.02, 2.95], "In50": [-2.89, 2.86, 0.14], "In54": [3.04, 2.74, 0.01], "In38": [3.07, -0.23, -2.8], "In52": [-2.83, -3.06, 0.05], "In71": [0.17, -3.0, 2.89], "In70": [3.0, -0.3, 2.94], "In39": [0.17, -3.14, -2.88], "In56": [3.12, -3.17, 0.11]}}, "change of HSE06's formation energy in a cell of twice the area, eV": 0.06, "higher_forms_without_the_electronic_search": {"r²SCAN": [{"eV_higher": 0.93, "net_spin_moment_mu_B": 1, "new_bonds_angstrom": {"P42–P61": 2.27, "P47–P222": 2.26, "P60–P222": 2.25, "P61–P222": 2.17}, "broken_bonds_angstrom": {"P61–In70": 3.9}}, {"eV_higher": 1.04, "net_spin_moment_mu_B": 1, "new_bonds_angstrom": {"P42–P222": 2.24, "P60–P222": 2.24, "P61–P222": 2.25}}, {"eV_higher": 1.12, "net_spin_moment_mu_B": 1, "new_bonds_angstrom": {"P42–P222": 2.26, "P47–P222": 2.26, "P60–P222": 2.23}}]}}, {"charge": "0", "formation_energy_eV": {"HSE06": 2.61, "HISS": 3.01, "r²SCAN": 2.61}, "in_HSE06": {"net_spin_moment_mu_B": 0, "atoms": [{"atom": "P222", "bonds_angstrom": {"P42": 2.264, "P60": 2.282, "P61": 2.285}, "bond_angles_degrees": [104.8, 108.2, 110.1], "iao_charge": 0.18}], "new_bonds_angstrom": {"P42–P222": 2.26, "P60–P222": 2.28, "P61–P222": 2.28}, "largest_move_of_a_host_atom_angstrom": {"within 5 Å": 0.31, "beyond": 0.15}, "localised_orbitals": [{"eV": 0.78, "spin": "both", "filling": 1.0, "share_on_the_near_atoms": 0.78, "largest_shares": {"P47": 0.31, "P222": 0.16, "P42": 0.08}}], "included_correction_for_periodic_images_eV": 0.0, "near_atoms_angstrom": {"P222": [0.0, 0.0, 0.0], "P42": [-1.4, 1.39, -1.12], "P60": [-1.26, -1.32, 1.37], "P61": [1.33, 1.2, 1.41], "P47": [1.68, -1.82, -1.31], "In34": [-2.77, -0.16, -2.73], "In37": [0.1, 2.79, -2.75], "In69": [-0.03, 2.78, 2.9], "In54": [3.01, 2.73, 0.03], "In66": [-2.82, -0.02, 2.95], "In71": [0.15, -2.96, 2.84], "In52": [-2.81, -3.04, 0.06], "In70": [2.96, -0.29, 2.89], "In38": [3.06, -0.33, -2.77], "In50": [-2.96, 2.92, 0.16], "In39": [0.26, -3.18, -2.87], "In56": [3.18, -3.24, 0.05]}}, "change of HSE06's formation energy in a cell of twice the area, eV": 0.13, "higher_forms_without_the_electronic_search": {"r²SCAN": [{"eV_higher": 0.1, "net_spin_moment_mu_B": 0, "new_bonds_angstrom": {"P42–P222": 2.26, "P47–P222": 2.26, "P60–P222": 2.23}}, {"eV_higher": 0.13, "net_spin_moment_mu_B": 0, "new_bonds_angstrom": {"P42–P222": 2.24, "P60–P222": 2.24, "P61–P222": 2.25}}]}}], "to_add_to_HSE06's_formation_energies_eV": {"with P from InP that is in equilibrium with the element In": 0.67, "with In from InP that is in equilibrium with the element P": -0.67}, "HSE06's levels beyond that range, without the electronic search, eV": {"0/−1": 1.77}, "agreement_of_the_functionals": {"formation_energies_of_one_sign": "3 of 3"}, "run_times": ["r²SCAN relaxation in our DFT code (221 atoms): 172 s on 16 vCPUs (AMD EPYC).", "search of the defect's forms with the learned potential PET-MAD, 2 runs (221 atoms): 122 to 169 s each on 16 vCPUs (AMD EPYC).", "r²SCAN single point with a search for lower states in our DFT code (221 atoms): 195 s on 32 vCPUs (AMD EPYC).", "r²SCAN rough single points on the proposed forms in our DFT code, 3 runs (221 atoms): 202 to 268 s each on 16 vCPUs (AMD EPYC 9755, Intel Xeon 6975P-C).", "r²SCAN relaxation in our DFT code, 23 runs (221 atoms): 12 to 40 s each on one H100.", "relaxations with a learned potential, and not DFT, 8 runs (221 atoms): 5 to 12 s each on one shared H100.", "r²SCAN single point with a search for lower states in our DFT code, 4 runs (221 atoms): 18 to 28 s each on one H100.", "HSE06 relaxation in our DFT code (221 atoms): 416 s on 32 vCPUs (AMD EPYC).", "HSE06 single point with a search for lower states in our DFT code (221 atoms): 71 s on one H200.", "HSE06 relaxation in our DFT code, 8 runs (221 to 442 atoms): 23 to 130 s each on one H100.", "HSE06 single point with a search for lower states in our DFT code, 7 runs (221 atoms): 58 to 72 s each on one H100.", "HISS single point with a search for lower states in our DFT code, 3 runs (221 atoms): 78 to 88 s each on one H100.", "HISS single point with a search for lower states in our DFT code (221 atoms): 102 s on one H200.", "TASK single point with a search for lower states in our DFT code, 3 runs (221 atoms): 19 to 20 s each on one H100.", "TASK single point with a search for lower states in our DFT code (221 atoms): 180 s on 32 vCPUs (AMD EPYC)."]}